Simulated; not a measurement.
{"formula": "Ba2NpSe2S2", "space_group": "I4/mmm", "property": "altermagnetism and spin splitting", "method": {"name": "r²SCAN+rVV10", "program": "dft", "known_error": "Its classing of a given order agreed with a second analysis for all 137 antiferromagnets in our tests, so it is as sure as the calculated order and structure."}, "notes": ["These values belong to the calculated collinear order, which may well not be the real one, and another order would have others.", "In the calculated order, spins are opposed in half of the Np–Np pairs at 5.18 Å and in all at 7.32 Å. The real crystal's pattern can be another.", "The values leave out spin–orbit coupling.", "The remaining notes are on the crystal's structure and ground state.", "A partly filled 5f shell has several states in r²SCAN, and a calculation can end in one that is up to 0.1 eV per atom above the lowest, with another gap and another ranking of the magnetic orders.", "The moments on neptunium are the spins alone, without the orbital moment, which opposes the spin and is usually as large or larger. The real moments on neptunium, and their order, may be quite different, or they may vanish.", "r²SCAN puts the filled 5f levels of neptunium too high and the empty ones too low, so the real gap may be much wider than r²SCAN's.", "With spin–orbit coupling a gap in r²SCAN+rVV10 is usually too narrow, so it needn't be nearer the real one than the gap without.", "r²SCAN+rVV10 can choose the wrong magnetic order, or give one to a crystal that really has none."], "caution": "The crystal's structure or ground state is in some doubt; see the notes after the results.", "structure": {"cell": {"a": 5.179, "c": 16.5}, "sites": [["Ba", "4e", 0, 0, 0.3617], ["Np", "2a", 0, 0, 0], ["Se", "4e", 0, 0, 0.1692], ["S", "4c", 0, 0.5, 0]], "relaxed_in": "r²SCAN+rVV10", "starting_structure": "a calculated one from the Alexandria database"}, "values": {"is_altermagnet": false, "largest_spin_moment_within_a_sphere_μB": 2.84}, "ground_state": {"method": "r²SCAN+rVV10", "program": "dft", "energy_above_hull_meV_per_atom": 22, "magnetic_order": "antiferromagnetic", "kind_of_order_is_decided_in_this_method": false}, "notes_on_the_results": {"notes": ["It isn't an altermagnet, since a translation takes one spin's atoms to the other's, which makes the two spins' bands the same at every k-point. None of the orders that were searched is one.", "The remaining notes are on the crystal's structure and ground state.", "The magnetic order is undecided, since the states that were compared may fill their orbitals differently."]}}